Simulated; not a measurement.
{"formula": "Cs3Tm11Te18", "space_group": "C2/m", "property": "electric field gradients and quadrupole couplings", "method": {"name": "r²SCAN+rVV10", "program": "our DFT code", "known_error": "In our tests on 74 crystals, 83 quadrupole couplings of various elements lay typically 10% from the measured ones, and within 25% four times in five, though small ones can be far off."}, "notes": ["The gradients are for atoms at rest. Vzz is the tensor's principal value of largest size. A coupling is the size of eQVzz/h, for the isotope's tabulated quadrupole moment Q (Stone, IAEA, INDC(NDS)-0833, 2021). A site's number counts its element's sites in the structure's order.", "Spin–orbit coupling is left out, which can move the gradients at and beside Te. In our tests it moved some heavy elements' by next to nothing, and Bi's in Bi₂Se₃ by over half.", "Any hyperfine field from the 4f moments of Tm is left out.", "The remaining notes are on the crystal's structure and ground state.", "Tm is calculated as trivalent, with its 4f electrons held in the core, so their moment and levels are left out. Its PAW file is pslibrary's, regenerated with an added f projector that was set by agreement with VASP.", "Tm's empty 4f level may really lie below the conduction band, and narrow the gap.", "Without spin–orbit coupling, a narrow gap in r²SCAN+rVV10 of a compound of Sb, Te, Hg or Tl can be too wide as well as too narrow.", "With spin–orbit coupling a gap in r²SCAN+rVV10 is usually too narrow, so it needn't be nearer the real one than the gap without.", "The ground state's values with spin–orbit coupling are our DFT code's without it, plus the changes that VASP finds in r²SCAN, since our DFT code can't add it with our PAW files that hold 4f electrons in the core."], "caution": "Some of these results are doubtful; see the notes after them.", "structure": {"cell": {"a": 26.596, "b": 4.321, "c": 20.099, "beta": 100.41}, "sites": [["Cs", "2a", 0, 0, 0], ["Cs", "4i", 0.3032, 0, 0.4094], ["Tm", "2d", 0, 0.5, 0.5], ["Tm", "4i", 0.0327, 0, 0.7596], ["Tm", "4i", 0.0929, 0, 0.3732], ["Tm", "4i", 0.2034, 0, 0.0714], ["Tm", "4i", 0.338, 0, 0.1824], ["Tm", "4i", 0.3463, 0, 0.775], ["Te", "4i", 0.0755, 0, 0.2182], ["Te", "4i", 0.0807, 0, 0.5167], ["Te", "4i", 0.1336, 0, 0.7169], ["Te", "4i", 0.2088, 0, 0.9221], ["Te", "4i", 0.2324, 0, 0.2236], ["Te", "4i", 0.3274, 0, 0.6195], ["Te", "4i", 0.3721, 0, 0.9303], ["Te", "4i", 0.4385, 0, 0.1379], ["Te", "4i", 0.4946, 0, 0.6502]], "relaxed_in": "r²SCAN+rVV10", "starting_structure": "a calculated one from the Materials Project"}, "values": {"sites": {"Cs1": {"Vzz_1e21_V_per_m2": 5.59, "asymmetry": 0.52, "Vzz_axis": "along b", "isotope": "133Cs", "quadrupole_coupling_size_MHz": 0.464, "highest_NQR_line_MHz": 0.097}, "Cs2": {"Vzz_1e21_V_per_m2": 6.29, "asymmetry": 0.86, "Vzz_axis": "along b", "isotope": "133Cs", "quadrupole_coupling_size_MHz": 0.522, "highest_NQR_line_MHz": 0.103}, "Tm1": {"Vzz_1e21_V_per_m2": null}, "Tm2": {"Vzz_1e21_V_per_m2": null}, "Tm3": {"Vzz_1e21_V_per_m2": null}, "Tm4": {"Vzz_1e21_V_per_m2": null}, "Tm5": {"Vzz_1e21_V_per_m2": null}, "Tm6": {"Vzz_1e21_V_per_m2": null}, "Te1": {"Vzz_1e21_V_per_m2": -4.91, "asymmetry": 0.41}, "Te2": {"Vzz_1e21_V_per_m2": 1.45, "asymmetry": 0.04}, "Te3": {"Vzz_1e21_V_per_m2": 1.68, "asymmetry": 0.62}, "Te4": {"Vzz_1e21_V_per_m2": 8.24, "asymmetry": 0.61}, "Te5": {"Vzz_1e21_V_per_m2": 5.53, "asymmetry": 0.68}, "Te6": {"Vzz_1e21_V_per_m2": 3.99, "asymmetry": 0.42}, "Te7": {"Vzz_1e21_V_per_m2": 4.69, "asymmetry": 0.36}, "Te8": {"Vzz_1e21_V_per_m2": 2.36, "asymmetry": 0.31}, "Te9": {"Vzz_1e21_V_per_m2": 8.17, "asymmetry": 0.86}}}, "ground_state": {"method": "r²SCAN+rVV10", "program": "our DFT code", "energy_above_hull_meV_per_atom": 0, "magnetic_order_without_4f_moments": "none"}, "notes_on_the_results": {"notes": ["In 10²¹ V/m², Vzz comes out as +6.25 (asymmetry 0.21) at Tm1, −4.51 (asymmetry 0.23) at Tm2, −6.59 (asymmetry 0.21) at Tm3, +0.91 (asymmetry 0.86) at Tm4, −2.19 (asymmetry 0.45) at Tm5 and −2.9 (asymmetry 0.49) at Tm6. That isn't given as a value, since the 4f electrons are frozen as a round shell, which leaves out their own gradient.", "Where the asymmetry is near 1, Vzz's sign and axis say little.", "The remaining notes are on the crystal's structure and ground state.", "The ground state's band edges weren't searched for again with spin–orbit coupling, so its gap with that may be too wide."]}, "run_times": {"this_property": ["Our DFT code, r²SCAN+rVV10 single point with electric field gradients (32 atoms, 40 k-points): 47 s on 16 vCPUs (AMD EPYC)."]}}